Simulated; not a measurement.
{"formula": "BaCa3Rh", "space_group": "P6_3/mmc", "property": "plasma frequency and Fermi velocity", "method": {"name": "r²SCAN", "program": "The DFT code and BoltzTraP2 26.3.1", "known_error": "In our tests on 28 metals, its plasma frequencies missed the measured ones by 13% in the median and were mostly too high, most of all in the magnets Fe and FeSn, at 1.7 and 2.6 times the measured."}, "notes": ["BoltzTraP2 interpolated the bands from 330 irreducible k-points. The sums over the Fermi surface are at 300 K, without spin–orbit coupling. The plasma frequency is Drude's, unscreened. All electrons are taken to have one mean free path λ, which isn't calculated. Correlations that make electrons heavier are left out.", "These are the figures of the magnetic order that is given, and can change much with that order.", "The remaining notes are on the crystal's structure and ground state.", "r²SCAN can give a metal moments that are too large, or that the real one lacks, and can choose the wrong order."], "structure": {"cell": {"a": 8.259, "c": 6.474}, "sites": [["Ba", "2c", "1/3", "2/3", 0.25], ["Ca", "6h", 0.8416, 0.6832, 0.25], ["Rh", "2a", 0, 0, 0]], "relaxed_in": "r²SCAN", "starting_structure": "a calculated one from the Alexandria database"}, "values": {"plasma_frequency_eV": 2.1, "rms_fermi_velocity_1e5_m_per_s": 3.26, "resistivity_times_mean_free_path_1e-16_ohm_m2": 40.9, "lowest_plasma_frequency_eV": 1.66, "highest_plasma_frequency_eV": 2.78, "resistivity_times_mean_free_path_along_best_axis_1e-16_ohm_m2": 24.0, "resistivity_times_mean_free_path_along_worst_axis_1e-16_ohm_m2": 63.2, "spin_polarisation_of_current_percent": -20}, "ground_state": {"method": "r²SCAN", "program": "dft", "energy_above_hull_meV_per_atom": 9, "magnetic_order": "ferromagnetic"}, "notes_on_the_results": {"notes": ["The plasma frequency is 1.66 eV in the ab plane and 2.78 along c, with a root mean square of 2.10.", "The resistivity times λ is 63.2 × 10⁻¹⁶ Ω m² in the ab plane and 24.0 along c, with a harmonic mean of 40.9.", "The mean plasma frequency is 1.32 eV for the majority spin and 1.63 eV for the minority spin, which add in squares. In these sums the two spins have 0.34 and 0.27 states per eV and atom, with root-mean-square velocities of 2.76 and 3.80 × 10⁵ m/s. With one relaxation time, the current's spin polarisation is 20%, in favour of the minority spin."]}, "run_times": {"this_property": ["r²SCAN single point with band energies, 7 runs (10 atoms, 288 k-points, spin-polarised): from 24 s (bands at 28 k-points) to 63 s (bands at 320 k-points) on 16 vCPUs (AMD EPYC), summing to 4.7 min.", "BoltzTraP2, band interpolation and Boltzmann transport, 4 runs (10 atoms, 13 bands): from 3 s (128 irreducible k-points) to 5 s (28 irreducible k-points) on 4 vCPUs (Intel Xeon), summing to 16 s.", "Together these used 76 vCPU-minutes."]}}